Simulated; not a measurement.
{"formula": "Th6Mn23", "space_group": "Fm-3m", "property": "electric field gradients and quadrupole couplings", "method": {"name": "r²SCAN", "program": "dft", "known_error": "In our tests on 74 crystals, none a known magnet or with a U, 83 quadrupole couplings lay typically 10% from the measured ones, but small ones can be far off, and in four salts with nearly degenerate d orbitals Fe's Mössbauer splittings were mostly 1.6 to 3 times too large."}, "notes": ["The gradients are for atoms at rest. Vzz is the tensor's principal value of largest size. A coupling is the size of eQVzz/h, for the isotope's tabulated quadrupole moment Q (Stone, IAEA, INDC(NDS)-0833, 2021). A site's number counts its element's sites in the structure's order.", "Spin–orbit coupling is left out, which can move the gradients at and beside Th. In our tests it moved some heavy elements' by next to nothing, and Bi's in Bi₂Se₃ by over half.", "We haven't compared a gradient at Th with measurement, so the known error doesn't cover it.", "The gradients are those of the magnetic state, whose order, uneven filling of the orbitals or slight distortion can give a site a gradient or an asymmetry that the structure's symmetry forbids. Where it makes a site's atoms differ, the largest is given. An NQR line leaves out the hyperfine field of that order, which would split it.", "The remaining notes are on the crystal's structure and ground state.", "r²SCAN can give a metal moments that are too large, or that the real one lacks, and can choose the wrong order.", "r²SCAN's large moments on Mn made several metals' volumes over 5% too large in our tests."], "caution": "Some of these results are doubtful; see the notes after them.", "values": {"sites": {"Th": {"Vzz_1e21_V_per_m2": 24.2, "asymmetry": 0.0, "isotope": "229Th", "quadrupole_coupling_size_MHz": 1818, "highest_NQR_line_MHz": 545}, "Mn1": {"Vzz_1e21_V_per_m2": 0.0}, "Mn2": {"Vzz_1e21_V_per_m2": -4.48, "asymmetry": 0.39, "Vzz_axis": "along ⟨100⟩", "isotope": "55Mn", "quadrupole_coupling_size_MHz": 35.7, "highest_NQR_line_MHz": 10.4}, "Mn3": {"Vzz_1e21_V_per_m2": -4.1, "asymmetry": 0.0, "Vzz_axis": "along ⟨111⟩ (towards a neighbouring Mn)", "isotope": "55Mn", "quadrupole_coupling_size_MHz": 32.7, "highest_NQR_line_MHz": 9.81}, "Mn4": {"Vzz_1e21_V_per_m2": -1.09, "asymmetry": 0.0, "Vzz_axis": "along ⟨111⟩", "isotope": "55Mn", "quadrupole_coupling_size_MHz": 8.67, "highest_NQR_line_MHz": 2.6}}}, "structure": {"cell": {"a": 12.859}, "sites": [["Th", "24e", 0.3, 0, 0], ["Mn", "4a", 0, 0, 0], ["Mn", "24d", 0, 0.25, 0.25], ["Mn", "32f", 0.1202, 0.1202, 0.1202], ["Mn", "32f", 0.3226, 0.3226, 0.3226]], "relaxed_in": "r²SCAN", "starting_structure": "a measured one from the Crystallography Open Database"}, "ground_state": {"method": "r²SCAN", "program": "dft", "energy_above_hull_meV_per_atom": 0, "magnetic_order": "ferrimagnetic"}, "notes_on_the_results": {"notes": ["By Löwdin's projections, Mn2's d orbitals hold 5.50 electrons, and dxy + dx²−y² − (dxz + dyz)/2 − dz² is −0.08, with z along the axis of Vzz; Mn3's d orbitals hold 5.53 electrons, and dxy + dx²−y² − (dxz + dyz)/2 − dz² is −0.12, with z along the axis of Vzz; Mn4's d orbitals hold 5.69 electrons, and dxy + dx²−y² − (dxz + dyz)/2 − dz² is −0.06, with z along the axis of Vzz. These counts move charge from anions to cations, so they compare only between sites with like neighbours, and to about 0.03 electron. A positive imbalance makes Vzz more positive, but uneven p orbitals, which aren't counted, often outweigh it.", "At Th, a coarser mesh of k-points may change the gradient by up to a quarter, or by 0.04 × 10²¹ V/m² where it is small.", "The remaining notes are on the crystal's structure and ground state.", "Its volume ends 8% larger than in the measured structure from which it began, which is beyond the usual error."]}, "run_times": {"this_property": ["r²SCAN single point with electric field gradients, 2 runs (29 atoms, spin-polarised): 34 s (5×5×5 k-mesh) and 64 s (6×6×6 k-mesh) on 16 vCPUs (AMD EPYC).", "r²SCAN single point (29 atoms, 6×6×6 k-mesh, spin-polarised): 67 s on 16 vCPUs (AMD EPYC).", "Together these used 44 vCPU-minutes."]}}